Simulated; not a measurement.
{"formula": "Pm3Sm5N8", "space_group": "R-3m", "property": "effective masses", "method": {"name": "r²SCAN without spin–orbit coupling or phonons, as the bare bands' conductivity masses, averaged over each edge's carriers at 300 K", "program": "Our DFT code and BoltzTraP2 26.3.1"}, "notes": ["A carrier's mass is the harmonic mean over directions.", "The distance to the next band is the least at one k-point, among the states within 0.1 eV of the edge.", "Real 4f levels, which are left out, can lie within the gap, and then take the place of a band edge.", "The remaining notes are on the crystal's structure and ground state.", "Pm and Sm are calculated as trivalent, with their 4f electrons held in the core, so those moments and levels are left out. Their PAW files are pslibrary's, regenerated with an added f projector that was set by agreement with VASP.", "Sm's empty 4f level may really lie below the conduction band, and narrow the gap."], "caution": "Some of these results are doubtful; see the notes after them.", "values": {"electron_mass_mₑ": 0.13, "electron_density_of_states_mass_mₑ": 0.42, "effective_density_of_conduction_states_at_300_K_per_cm3": 6.8e+18, "conduction_bottom_at": "Γ", "distance_to_the_next_conduction_band_eV": 0.0, "hole_mass_mₑ": 0.44, "hole_masses_by_direction_mₑ": {"in the ab plane": 0.44, "along c": 0.45}, "hole_density_of_states_mass_mₑ": 1.2, "effective_density_of_valence_states_at_300_K_per_cm3": 3.3e+19, "valence_top_at": "Γ", "distance_to_the_next_valence_band_eV": 0.0}, "structure": {"cell": {"a": 7.173, "c": 17.572}, "sites": [["Pm", "9d", 0.5, 0, 0.5], ["Sm", "3a", 0, 0, 0], ["Sm", "3b", 0, 0, 0.5], ["Sm", "9e", 0.5, 0, 0], ["N", "6c", 0, 0, 0.2507], ["N", "18h", 0.1662, 0.8338, 0.5838]], "relaxed_in": "r²SCAN", "starting_structure": "a calculated one from the Alexandria database"}, "ground_state": {"method": "r²SCAN", "program": "our DFT code", "energy_above_hull_meV_per_atom": 1, "magnetic_order_without_4f_moments": "none"}, "notes_on_the_results": {"notes": ["Three bands meet at the conduction bottom, to within 5 meV.", "Three bands meet at the valence top, to within 5 meV.", "The gap of these bands, 0.17 eV, is well under HSE06's, 0.64, so a light band's mass is probably too light.", "The remaining notes are on the crystal's structure and ground state.", "In r²SCAN, a gap as narrow as this crystal's is often half the real one, or less."], "on_the_method": {"known_error": "These bands' gap is far from HSE06's, which our tests don't cover, and a light band's mass can then be off by a factor of two or more."}}, "run_times": {"this_property": ["Our DFT code, r²SCAN single point with band energies (16 atoms, 108 k-points, bands at 32 k-points): 17 s on 4 vCPUs (Intel Xeon).", "Our DFT code, r²SCAN single point with band energies, 5 runs (16 atoms, 108 k-points): from 16 s (bands at 252 k-points) to 26 s (bands at 256 k-points) on 16 vCPUs (Intel Xeon), summing to 1.7 min.", "BoltzTraP2, band interpolation and Boltzmann transport (16 atoms, 12 bands, 651 irreducible k-points): 13 s on 4 vCPUs (AMD EPYC).", "Together these used 30 vCPU-minutes."]}}